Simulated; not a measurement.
{"formula": "SmNi2Sb2", "space_group": "P4/nmm", "property": "relaxed structure and formation energy", "method": {"name": "r²SCAN", "program": "our DFT code", "known_error": "On compounds of trivalent lanthanides with 4f in the core in our tests, it missed measured volumes by 1.5% and five formation enthalpies by 0.1 eV per atom on average. Its competing phases and elements may have used one too. Put on one zero, their energies agreed within 0.13 meV per atom in nine of ten, but about one magnetic run in fifty ended in another state."}, "notes": ["A learned potential took the relaxation's first steps, and DFT finished it. No distortion of lower symmetry was looked for, except any that an order of spins or orbitals brings, so the crystal may be unstable against one.", "The values with spin–orbit coupling rest on a further run, with no atom moved. All the others leave it out. The coupling's change in the states at the Fermi level is from a coarse mesh of k-points, which in our tests left it up to 0.06 per eV per atom off.", "The hull is built from a list of measured and predicted phases of these elements, in the same method. Most of those were relaxed by a learned potential and then loosely by DFT, which in a few left the potential's cell as it was.", "The states at the Fermi level are averaged over about 0.1 eV.", "A label such as Ni1 counts that element's sites, in the structure's order.", "Sm is calculated as trivalent, with its 4f electrons held in the core, so their moment and levels are left out. Its PAW file is pslibrary's, regenerated with an added f projector that was set by agreement with VASP.", "Holding 4f in the core leaves false steps in formation energy from one lanthanide to the next. The energy above the hull mostly cancels these steps. A frozen 4f shell overstates the lanthanides' contraction. In our r²SCAN tests against measured cells, insulators' volumes were typically 2% too large with Pr or Nd and 1 to 2% too small with Dy to Tm, against 0.5% too large with Y, La or Lu.", "Its values with spin–orbit coupling are our DFT code's without it, plus the changes that VASP finds in r²SCAN, since our DFT code can't add it with our PAW files that hold 4f electrons in the core."], "caution": "Some of these results are doubtful; see the notes after them.", "structure": {"origin_choice": 2, "cell": {"a": 4.432, "c": 9.908}, "sites": [["Sm", "2c", 0.25, 0.25, 0.2378], ["Ni", "2a", 0.75, 0.25, 0], ["Ni", "2c", 0.25, 0.25, 0.6237], ["Sb", "2b", 0.75, 0.25, 0.5], ["Sb", "2c", 0.25, 0.25, 0.874]], "relaxed_in": "r²SCAN", "before_relaxation": {"source": "a calculated one from the Materials Project", "space_group": "P4/nmm", "origin_choice": 2, "cell": {"a": 4.438, "c": 9.897}, "sites": [["Sm", "2c", 0.25, 0.25, 0.2371], ["Ni", "2a", 0.75, 0.25, 0], ["Ni", "2c", 0.25, 0.25, 0.6234], ["Sb", "2b", 0.75, 0.25, 0.5], ["Sb", "2c", 0.25, 0.25, 0.8744]]}}, "values": {"formation_energy_eV_per_atom": -0.664, "energy_above_hull_meV_per_atom": 26, "band_gap_eV": 0.0, "states_at_fermi_level_per_eV_per_atom": 0.39, "unenhanced_sommerfeld_coefficient_mJ_per_K2_per_mol_of_atoms": 0.93, "density_g_per_cm3": 8.72, "volume_Å3_per_atom": 19.46, "magnetic_order_without_4f_moments": "none", "formation_energy_with_spin_orbit_eV_per_atom": -0.657, "band_gap_with_spin_orbit_eV": 0.0, "states_at_fermi_level_with_spin_orbit_per_eV_per_atom": 0.39, "dimensions_of_bonding": 3, "is_polar": false, "nearest_neighbours_Å": {"Ni–Sb": 2.48, "Sm–Ni": 3.23}, "neighbours": {"Sm": "8 Ni (4 at 3.23 and 4 at 3.42 Å) and 8 Sb (4 at 3.32 and 4 at 3.42 Å) [1 more Sb at 3.60 Å]", "Ni1": "4 Sb at 2.54 Å, 4 Ni at 3.13 Å and 4 Sm at 3.23 Å", "Ni2": "5 Sb (1 at 2.48 and 4 at 2.53 Å) and 4 Sm at 3.42 Å", "Sb1": "4 Ni at 2.53 Å, 4 Sb at 3.13 Å and 4 Sm at 3.42 Å", "Sb2": "5 Ni (1 at 2.48 and 4 at 2.54 Å) and 4 Sm at 3.32 Å [1 more Sm at 3.60 Å]"}, "lowest_mixture_of_other_formulas": [{"formula": "SmNiSb", "space_group": "F-43m", "share_of_atoms": 0.6, "formation_energy_eV_per_atom": -0.98, "structure_is_by_analogy": true}, {"formula": "NiSb", "space_group": "P6_3/mmc", "share_of_atoms": 0.4, "formation_energy_eV_per_atom": -0.255, "structure_is_from": "the Materials Project"}], "energy_above_that_mixture_meV_per_atom": 26}, "notes_on_the_results": {"notes": ["The formation energy is relative to rhombohedral Sm, ferromagnetic fcc Ni and rhombohedral Sb.", "Learned potentials relaxed some other structures of this formula and put them higher, and DFT didn't calculate them, so one may still be lower. The nearest is in space group I4/mmm, and is estimated to lie about 45 meV per atom higher.", "The relaxed crystal is itself among the listed phases, one from the Materials Project, and the Materials Project or the COD lists a sample in its space group.", "No lower state came from starting with parallel spins."]}, "run_times": {"relaxation_and_ground_state": ["The learned potential PET-OMat, first guess at the structure, which DFT may not use (10 atoms): 10 s on 4 vCPUs (AMD EPYC).", "Our DFT code, r²SCAN single point, 5 runs (10 atoms): from 12 s (192 k-points, light settings) to 24 s (486 k-points) on 4 vCPUs (AMD EPYC), summing to 83 s.", "Our DFT code, r²SCAN relaxation (10 atoms, 196 k-points, 4 steps): 24 s on 4 vCPUs (AMD EPYC).", "Our DFT code, r²SCAN relaxation (10 atoms, 486 k-points, 5 steps): 20 s on 16 vCPUs (AMD EPYC).", "Our DFT code, r²SCAN single point with band energies (10 atoms, 256 k-points, bands at 126 k-points): 12 s on 16 vCPUs (AMD EPYC)."]}}